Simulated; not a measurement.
{"formula": "BaCuCmTe3", "space_group": "Cmcm", "property": "band gap", "method": {"name": "HSE06, without phonons or spin–orbit coupling", "program": "dft", "known_error": "We have no test on such magnets, and in our tests on four magnetic dioxides of actinides HSE06 missed the measured gap by 0.3 eV on average."}, "notes": ["HSE06 with spin–orbit coupling isn't set up here for magnets.", "Spin–orbit coupling, which is left out, may change this gap.", "Coordinates of k are in the reciprocal axes of the conventional cell.", "The remaining notes are on the crystal's structure and ground state.", "Nearly all the compounds of Cm from which the hull is built are copies of like elements' compounds, so a missing competing phase is likelier than usual.", "r²SCAN+rVV10 can choose the wrong magnetic order, or give one to a crystal that really has none."], "values": {"band_gap_eV": 1.15, "gap_type": "indirect", "valence_top_at": "Γ", "conduction_bottom_at": "zone-boundary point k = (0, 1, 0)", "least_direct_gap_eV": 1.48, "least_direct_gap_at": "zone-boundary point k = (0, 1, 0)", "band_gap_with_spin_orbit_eV": null}, "structure": {"cell": {"a": 4.446, "b": 14.802, "c": 11.515}, "sites": [["Ba", "4c", 0, 0.2516, 0.25], ["Cu", "4c", 0, 0.5335, 0.25], ["Cm", "4a", 0, 0, 0], ["Te", "4c", 0, 0.9305, 0.25], ["Te", "8f", 0, 0.361, 0.5649]], "relaxed_in": "r²SCAN+rVV10", "starting_structure": "a guess, made by putting other elements into another crystal's structure, with its cell estimated from like compounds, by learned potentials and a fit to DFT's volumes"}, "ground_state": {"method": "r²SCAN+rVV10", "program": "dft", "energy_above_hull_meV_per_atom": 0, "band_gap_eV": 0.8, "band_gap_with_spin_orbit_eV": 0.56, "magnetic_order": "antiferromagnetic"}, "run_times": {"this_property": ["HSE06 single point with band energies (12 atoms, 24 k-points, bands at 3 k-points, spin-polarised): 4.3 min on 16 vCPUs (AMD EPYC).", "PBEsol+U single point (12 atoms, 10 k-points, spin-polarised): 12 s on 4 vCPUs (AMD EPYC).", "HSE06 single point (12 atoms, 24 k-points, spin-polarised): 3.6 min on 16 vCPUs (AMD EPYC).", "Together these used 2.1 vCPU-hours."]}}